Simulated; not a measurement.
{"formula": "Cu2CoF6", "space_group": "C2/m", "property": "altermagnetism and spin splitting", "method": {"name": "r²SCAN+U (U = 3 eV on Cu and 2.3 eV on Co)", "program": "dft", "known_error": "Its classing of a given order agreed with a second analysis for all 137 antiferromagnets in our tests, so it is as sure as the calculated order and structure."}, "notes": ["The remaining notes are on the crystal's structure and ground state.", "In our tests on five chlorides and bromides, the gap in r²SCAN with a U was up to 1.5 eV too narrow. We have tested no fluoride, whose gap may be several eV too narrow.", "r²SCAN+U can choose the wrong magnetic order, or give one to a crystal that really has none.", "Where Cu is beyond divalent, the gap and the moments can be false: r²SCAN with a U gave both to LaCuO₃, whose films are paramagnetic metals (Wang et al., arXiv:2504.07369, 2025)."], "caution": "The crystal's structure or ground state is in some doubt; see the notes after the results.", "structure": {"cell": {"a": 10.475, "b": 3.702, "c": 6.593, "beta": 122}, "sites": [["Cu", "4i", 0.1793, 0, 0.6262], ["Co", "2a", 0, 0, 0], ["F", "4i", -0.0041, 0, 0.6968], ["F", "4i", 0.2953, 0, 0.3846], ["F", "4i", 0.3652, 0, 0.9243]], "relaxed_in": "r²SCAN+U (U = 3 eV on Cu and 2.3 eV on Co)", "starting_structure": "a calculated one from the Alexandria database"}, "values": {"is_altermagnet": false, "largest_spin_moment_within_a_sphere_μB": 2.62}, "ground_state": {"method": "r²SCAN+U", "program": "dft", "energy_above_hull_meV_per_atom": 70, "magnetic_order": "antiferromagnetic"}, "notes_on_the_results": {"notes": ["In the calculated order, spins are opposed in all of the Cu–Cu pairs at 3.20 Å and in half at 3.32 Å. The real crystal's pattern can be another.", "It isn't an altermagnet, since a translation takes one spin's atoms to the other's, which makes the two spins' bands the same at every k-point. None of the orders that were searched is one.", "The remaining notes are on the crystal's structure and ground state.", "In its magnetic order, a distortion shifts atoms by up to 0.01 Å, which is averaged out in the structure that is given."]}}